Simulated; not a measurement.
{"formula": "Mg3ZnO4", "space_group": "Cmmm", "property": "relaxed structure and formation energy", "method": {"name": "r²SCAN", "program": "dft", "known_error": "On oxides and halides in our tests, it missed measured formation enthalpies by 0.07 eV per atom and volumes by 1% on average. Its competing phases and elements may have used any of our builds. Put on one zero, their energies agreed within 0.13 meV per atom in nine of ten, but about one magnetic run in fifty ended in another state."}, "notes": ["A learned potential took the relaxation's first steps, and DFT finished it. No distortion of lower symmetry was looked for, except any that an order of spins or orbitals brings, so the crystal may be unstable against one.", "The hull is built from a list of measured and predicted phases of these elements, in the same method. Most of those were relaxed by a learned potential and then loosely by DFT, which in a few left the potential's cell as it was.", "A label such as Mg1 counts that element's sites, in the structure's order.", "The formation energy is relative to hcp Mg, hcp Zn and O₂ molecules.", "The relaxed crystal is itself among the listed phases, one from the Materials Project.", "The gap in r²SCAN is typically 20 to 30% too narrow, by our tests."], "caution": "Some of these results are doubtful; see the notes after them.", "values": {"formation_energy_eV_per_atom": -2.615, "energy_above_hull_meV_per_atom": 24, "cohesive_energy_eV_per_atom": 4.86, "band_gap_eV": 4.21, "gap_is_direct": false, "least_direct_gap_eV": 4.24, "density_g_per_cm3": 4.47, "volume_Å3_per_atom": 9.4, "magnetic_order": "none", "dimensions_of_bonding": 3, "is_polar": false, "nearest_neighbours_Å": {"Mg–O": 2.09, "Zn–O": 2.13}, "neighbours": {"Mg1": "6 O at 2.09 Å [MgO₆ octahedron]", "Mg2": "6 O at 2.11 Å [MgO₆ octahedron]", "Zn": "6 O at 2.13 Å [ZnO₆ octahedron]", "O1": "4 Mg (2 at 2.09 and 2 at 2.11 Å) and 2 Zn at 2.13 Å", "O2": "5 Mg (1 at 2.09 and 4 at 2.11 Å) and 1 Zn at 2.13 Å"}, "shortest_distances_of_other_pairs_Å": {"Mg–Mg": 2.98, "Mg–Zn": 2.98, "Zn–Zn": 2.99}, "lowest_mixture_of_other_formulas": [{"formula": "MgO", "space_group": "Fm-3m", "share_of_atoms": 0.75, "formation_energy_eV_per_atom": -2.973, "structure_is_from": "the Materials Project"}, {"formula": "ZnO", "space_group": "P6_3mc", "share_of_atoms": 0.25, "formation_energy_eV_per_atom": -1.636, "structure_is_from": "the Materials Project"}], "energy_above_that_mixture_meV_per_atom": 24}, "structure": {"cell": {"a": 5.965, "b": 8.44, "c": 2.987}, "sites": [["Mg", "2a", 0, 0, 0], ["Mg", "4f", 0.25, 0.25, 0.5], ["Zn", "2b", 0.5, 0, 0], ["O", "4h", 0.2452, 0, 0.5], ["O", "4i", 0, 0.2473, 0]], "relaxed_in": "r²SCAN", "before_relaxation": {"source": "a calculated one from the Alexandria database", "space_group": "Cmmm", "cell": {"a": 6.044, "b": 8.549, "c": 3.027}, "sites": [["Mg", "2a", 0, 0, 0], ["Mg", "4f", 0.25, 0.25, 0.5], ["Zn", "2b", 0.5, 0, 0], ["O", "4h", 0.2442, 0, 0.5], ["O", "4i", 0, 0.2469, 0]]}}, "notes_on_the_results": {"notes": ["Through its 6 O, Mg1 shares edges with 10 Mg and 2 Zn, and corners with 6 Zn. Through its 6 O, Mg2 shares edges with 8 Mg and 4 Zn, and corners with 6 Mg (Mg–O–Mg 178 to 179°). Through its 6 O, Zn shares edges with 10 Mg and 2 Zn, and corners with 6 Mg.", "Another structure of this formula, one from the Materials Project in space group Pm-3m, lies 1 meV per atom below the crystal, which counts as a tie, and has nearly the same volume.", "No moments survive from a start with parallel spins.", "The band gap is indirect, from the zone-boundary point k = (0, 1, 0.5) to Γ. The least direct gap lies at Γ. Here k is in the reciprocal axes of the conventional cell."]}, "run_times": {"relaxation_and_ground_state": ["The learned potential PET-MAD, first guess at the structure, which DFT may not use (8 atoms): 9 s on 4 vCPUs (AMD EPYC).", "r²SCAN single point, 2 runs (8 atoms): 6 s (120 k-points, spin-polarised) and 9 s (540 k-points) on 4 vCPUs (AMD EPYC).", "r²SCAN relaxation (8 atoms, 120 k-points, 5 steps): 8 s on 4 vCPUs (AMD EPYC).", "r²SCAN single point with band energies, 2 runs (8 atoms, 120 k-points): 4 s (bands at 30 k-points) and 5 s (bands at 143 k-points) on 4 vCPUs (AMD EPYC).", "Together these used 2.7 vCPU-minutes."]}}